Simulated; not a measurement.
{"formula": "TaNiB", "space_group": "P2_1/m", "property": "orbital make-up of the electronic states", "method": {"name": "r²SCAN, with Löwdin's projections of the states", "program": "our DFT code", "known_error": "In our tests on 61 crystals, our DFT code and VASP agreed within 0.05 eV on a centre and 1 point on a share nine times in ten, but another choice of orbitals often changes a share by 10 to 60% of itself, and typically moves a centre by 0.1 eV, or by 0.3 for an early metal's d and 0.7 for a metal's p."}, "notes": ["Our DFT code projects the states on free atoms' orbitals, made orthogonal by Löwdin's method, and our own script averages over energy, so counts and shares are approximate.", "A shell's centre is the mean energy of the middle 80% of its filled states, over all its element's atoms, and its marks are the means around their 10% and 90% points. Its count includes its share of the bonds, so a formally empty shell has one too.", "Energies are from the Fermi level, and states are counted down to −12 eV, or −17 for Ta 5d and B 2p. A shell may have gaps between its marks, so its centre is a mean and needn't be a level. Weight in a distant band can pull a mark far out, and the centre too.", "Densities of states are of both spins, and are converged to about 5%, except beside narrow peaks and in dips. Those at the Fermi level are averaged over about 0.1 eV, so beside a steep edge they take in its tail.", "The rest of the states lies in shells that aren't named, such as most elements' outer s, or in no orbital, as between the atoms. Most metals' empty p shells aren't projected on, so their neighbours' counts and shares take in part of that weight.", "These states are calculated without spin–orbit coupling, which would split Ta 5d."], "caution": "The crystal's structure or ground state is in some doubt; see the notes after the results.", "structure": {"cell": {"a": 5.836, "b": 3.335, "c": 10.041, "beta": 90.36}, "sites": [["Ta", "2e", 0.0303, 0.25, 0.2109], ["Ta", "2e", 0.5321, 0.25, 0.1206], ["Ta", "2e", 0.6541, 0.25, 0.4205], ["Ni", "2e", 0.002, 0.25, 0.5887], ["Ni", "2e", 0.1429, 0.25, 0.9625], ["Ni", "2e", 0.6359, 0.25, 0.7022], ["B", "2e", 0.2402, 0.25, 0.4177], ["B", "2e", 0.2648, 0.25, 0.7497], ["B", "2e", 0.7587, 0.25, 0.9161]], "relaxed_in": "r²SCAN", "starting_structure": "a calculated one from the Alexandria database"}, "values": {"filled_shells": {"Ta 5d": {"electrons_per_atom": 3.9, "centre_eV": -3.52, "lower_mark_eV": -7.6, "upper_mark_eV": -0.9}, "Ni 3d": {"electrons_per_atom": 8.7, "centre_eV": -2.95, "lower_mark_eV": -4.9, "upper_mark_eV": -1.3}, "B 2p": {"electrons_per_atom": 2.8, "centre_eV": -4.08, "lower_mark_eV": -6.8, "upper_mark_eV": -1.4}}, "states_at_the_fermi_level_per_eV_per_atom": 0.3, "mean_states_per_eV_per_atom_in_ranges_from_the_fermi_level": {"−1.5 to 0 eV": 0.5, "−0.3 to 0 eV": 0.27, "0 to 0.3 eV": 0.39, "0 to 1.5 eV": 0.45}, "shares_at_the_fermi_level_percent": {"Ta 5d": 47, "Ni 3d": 35, "B 2p": 14, "the rest": 4}, "states_at_the_fermi_level_per_eV_per_atom_of_its_element": {"Ta 5d": 0.43, "Ni 3d": 0.32, "B 2p": 0.13}}, "ground_state": {"method": "r²SCAN", "program": "our DFT code", "energy_above_hull_meV_per_atom": 20, "magnetic_order": "none"}, "notes_on_the_results": {"notes": ["Within 1.5 eV of the Fermi level the density of states, per eV and atom and averaged over about 0.1 eV, is highest (0.80) at the lower end of that range. Within 1.5 eV of the Fermi level it is lowest (0.26) at −0.20 eV.", "The remaining notes are on the crystal's structure and ground state.", "The crystal lies 20 meV per atom above another structure of this formula, one from our own calculations in space group Pnma."]}, "run_times": {"this_property": ["Our DFT code, r²SCAN single point with density of states (18 atoms, 264 k-points, 1,540-point k-mesh for the density of states): 1.8 min on 16 vCPUs (Intel Xeon)."]}}